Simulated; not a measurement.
{"material": "amorphous SiO₂/largely crystalline HfO₂ with an oxide layer of 75% Gd and 25% Mg", "family": "dipole layers between amorphous silica and largely crystalline hafnia", "design": {"dopant": "Gd", "codopant": "Mg", "share": 25}, "added_cations_1e14_per_cm2": {"Gd": 5.44, "Mg": 1.81}, "method": "Learned potentials made this structure. NEP89 quenched the two films, and PET-MAD relaxed them, and then, with every mass set to 25 u, melted the middle of the stack at 5000 K, held it at 3200 K for 4.5 ps, cooled it to 1400 K in 9 ps and then to 100 K, and relaxed it. r²SCAN in VASP at 420 eV (PAW, Γ point, dipole correction) then relaxed it for up to 12 steps, towards 0.12 eV/Å. Atoms tagged 0 stayed where the potentials put them, and those tagged 2 moved as one body. A threshold shift is the vacuum step of a blank, which is the same stack with a layer of HfO₂, less this stack's. The learned potential is poor for open 4f shells, so it melted Y in place of Gd, and only the DFT relaxation tells the two apart. There Gd is trivalent, with its 4f electrons held in the core, so their levels are left out of the gap. Our DFT code has no PAW file of Eu, Gd or Yb with 4f in the core, so VASP calculated these cells. The undoped ones are our DFT code's.", "check_against_measurements": "This method missed its check: for six elements, differences between mean shifts were 0.32 V off, where 0.25 was allowed and predicting no change gives 0.44. That supports a large change's direction, and not its size. The other quantities are unchecked. Measured with Gd alone, in other stacks: about −0.35 V from a cap of unknown dose, though +0.11 V without the gate's silicon overlayer (Caraveo-Frescas et al., Applied Physics Letters, 2012).", "limits": "There is no silicon channel, gate metal or fixed charge, and the layer was put at the interface by hand. The potentials have no explicit long-range electrostatics. PET-MAD's energies favour large dipoles more than r²SCAN's do, so it probably exaggerates differences between layers. The slab's free faces can set its gap. The melt's height is fixed by an assumed volume for each oxide, which the added thickness mostly repeats.", "note": "This is one small glass. Its step scatters from glass to glass by 0.6 to 1.2 V, depending on the layer, so only the mean of many is a prediction. A state's shares are of its weight inside VASP's PAW spheres, and another division would give other shares.", "zero_of_the_shifts": "The blank only adds HfO₂ to HfO₂, which should shift nothing, yet its vacuum step lies 0.26 ± 0.05 V from that of the stack with no layer, for an unknown cause. So the zero of these shifts is unsure by about that much, and those from the blank were mostly more negative than the measured ones.", "threshold_shift_of_all_cells_V": {"mean": -0.456, "standard_error": 0.075, "cells": 126, "mean_from_the_stack_with_no_layer": -0.186}, "r2SCAN": {"vacuum_step_hafnia_less_silica_eV": -0.851, "slab_gap_eV": 3.678, "highest_filled_state_shares": {"Si": 0.0, "O": 0.93, "Hf": 0.04, "Gd": 0.03, "Mg": 0.0}, "lowest_empty_state_shares": {"Si": 0.0, "O": 0.23, "Hf": 0.76, "Gd": 0.01, "Mg": 0.0}, "threshold_shift_V": -0.309, "largest_force_left_eV_per_angstrom": 0.321, "dopants": {"Gd": {"effective_coordination_number": 5.42, "oxygen_bond_angstrom": 2.306, "share_of_its_oxygens_on_Si": 0.65, "share_of_its_oxygens_on_Hf": 0.55}, "Mg": {"effective_coordination_number": 3.93, "oxygen_bond_angstrom": 1.966, "share_of_its_oxygens_on_Si": 1.0, "share_of_its_oxygens_on_Hf": 0.38}}, "Si_O_Si_bridges": 37, "oxygens_on_one_Si": 22, "O_O_bonds": 0}, "structure_from_the_learned_potentials": {"cell_angstrom": [10.5, 10.5, 29.0], "elements": "Si Si O O Si O Si O Si Si O O O O O O Si O O Si O O Si O O O O O Si O O O O Si O O Si Si O O Si O Si Si O O Si Si O O O O O O Si O O O O O O O Si O O Si O Si Si O O Si O O O O O O Hf O Hf O O O Hf O O O O O O O Hf O O Hf O O O Hf O Hf Hf Hf Hf O Hf O Hf Hf O Hf O O O O O Hf O O Hf Hf O O Hf Hf O O O O O O O O O Hf Hf O O O Hf O Hf Hf O O Gd Gd Mg Gd O O Gd Mg O Gd O O O Gd O O O", "tags": "0101000011100001110111100100111111100110000111000101011000111001111011102221111221112111112212221111212212212112212121122121211112111222112111121111111111111111111", "positions_angstrom": [[4.026, 0.804, 6.021], [6.883, 2.116, 14.569], [7.85, 9.579, 5.175], [6.439, 7.393, 9.969], [6.425, 9.243, 5.933], [7.815, 1.216, 8.389], [9.622, 6.257, 5.85], [5.628, 2.714, 8.668], [5.662, 3.008, 17.203], [2.787, 2.217, 10.848], [9.325, 4.611, 11.813], [0.784, 2.546, 5.33], [5.471, 4.987, 5.381], [0.204, 5.222, 5.15], [9.85, 6.064, 7.469], [4.157, 7.354, 8.583], [7.026, 2.213, 9.383], [2.102, 9.325, 8.635], [6.724, 6.075, 7.442], [5.644, 6.569, 8.787], [10.488, 4.478, 9.675], [3.441, 3.447, 9.989], [9.293, 3.633, 10.53], [9.876, 7.841, 5.503], [8.093, 5.905, 5.341], [4.988, 5.73, 14.643], [2.8, 4.302, 5.269], [1.184, 4.244, 7.343], [6.758, 7.757, 11.515], [3.79, 1.208, 11.537], [1.562, 6.506, 8.798], [1.95, 1.438, 9.649], [2.549, 4.852, 14.384], [4.594, 3.922, 8.976], [5.351, 5.192, 9.592], [3.598, 0.368, 7.554], [8.024, 10.09, 8.298], [2.588, 7.83, 9.08], [1.201, 6.351, 16.062], [4.524, 2.376, 5.865], [1.084, 0.961, 5.633], [5.212, 10.276, 5.549], [9.383, 9.387, 5.745], [1.17, 4.931, 15.315], [9.7, 2.156, 10.923], [0.982, 9.724, 12.306], [1.238, 4.073, 5.731], [2.177, 0.593, 8.343], [4.113, 4.438, 7.522], [3.477, 8.636, 13.004], [6.049, 7.687, 5.534], [6.853, 2.856, 16.077], [2.629, 0.649, 5.152], [8.224, 9.642, 9.831], [7.673, 10.4, 11.17], [6.734, 9.429, 7.535], [9.28, 9.691, 7.35], [1.032, 0.646, 7.221], [7.896, 3.557, 9.683], [1.713, 2.802, 11.937], [2.538, 8.022, 10.7], [10.432, 10.447, 5.052], [4.257, 4.004, 5.964], [5.575, 2.579, 13.738], [8.245, 7.49, 12.022], [2.076, 8.551, 12.149], [1.323, 7.231, 12.889], [0.467, 5.274, 8.363], [6.334, 6.611, 14.252], [8.791, 10.384, 12.319], [6.434, 9.399, 11.718], [6.55, 6.152, 5.848], [5.409, 9.826, 23.136], [7.874, 8.407, 21.794], [2.859, 9.95, 23.25], [0.046, 4.819, 14.144], [7.604, 5.714, 14.604], [0.127, 1.357, 21.295], [2.23, 2.904, 17.829], [10.382, 9.978, 23.293], [9.71, 1.404, 22.94], [1.245, 2.858, 19.536], [0.055, 8.134, 21.19], [5.323, 9.492, 17.15], [9.477, 4.741, 22.807], [3.271, 5.546, 11.95], [8.333, 2.681, 14.121], [8.11, 6.41, 19.804], [3.843, 0.546, 14.847], [0.105, 4.768, 21.174], [2.97, 6.608, 23.177], [7.898, 4.555, 21.623], [4.549, 1.265, 19.418], [0.474, 3.066, 23.086], [8.343, 6.433, 23.268], [6.63, 10.012, 21.567], [9.106, 2.774, 19.062], [8.592, 0.444, 16.972], [5.287, 5.091, 21.082], [3.518, 6.572, 13.448], [5.438, 1.351, 21.331], [1.668, 6.969, 17.904], [4.113, 8.29, 22.688], [1.803, 3.062, 21.561], [7.25, 9.575, 16.266], [2.626, 8.317, 21.274], [1.515, 10.013, 21.643], [2.653, 4.946, 17.933], [4.165, 1.104, 22.94], [10.188, 1.014, 19.294], [1.211, 10.229, 19.737], [9.536, 8.082, 22.845], [0.283, 6.493, 23.149], [3.175, 0.975, 17.955], [2.704, 4.855, 21.333], [0.534, 1.324, 17.46], [5.691, 1.794, 23.948], [4.628, 8.32, 18.979], [8.858, 10.037, 19.751], [8.561, 3.013, 23.649], [6.839, 6.382, 21.75], [9.332, 4.78, 19.404], [7.949, 0.923, 22.219], [3.837, 3.133, 19.425], [4.233, 4.991, 22.842], [10.477, 10.115, 16.189], [5.486, 6.713, 18.402], [5.818, 7.008, 12.699], [6.441, 7.885, 15.222], [3.39, 3.068, 23.011], [9.076, 9.001, 15.162], [3.029, 8.474, 17.749], [5.942, 1.779, 18.2], [5.462, 6.82, 23.124], [2.643, 1.199, 21.419], [1.597, 6.517, 21.579], [4.286, 5.137, 19.196], [5.535, 10.017, 19.78], [5.922, 4.346, 23.628], [0.986, 3.637, 16.296], [3.425, 10.116, 16.466], [0.233, 6.347, 19.191], [9.289, 8.18, 19.182], [6.751, 2.86, 22.709], [0.147, 8.53, 17.771], [5.362, 8.001, 21.024], [4.881, 0.307, 13.106], [9.344, 2.598, 16.495], [8.701, 4.514, 13.611], [0.044, 1.28, 12.71], [10.408, 1.127, 14.86], [7.896, 8.172, 17.681], [7.212, 6.152, 17.102], [4.264, 3.759, 14.669], [6.759, 0.486, 14.705], [1.15, 4.94, 12.14], [1.731, 9.465, 15.659], [5.908, 4.415, 17.953], [3.142, 6.783, 19.543], [9.708, 8.465, 13.203], [8.912, 4.855, 17.44], [4.193, 3.061, 16.502], [6.882, 1.287, 10.77]]}, "structure_after_r2SCAN": {"cell_angstrom": [10.5, 10.5, 29.0], "elements": "Si Si O O Si O Si O Si Si O O O O O O Si O O Si O O Si O O O O O Si O O O O Si O O Si Si O O Si O Si Si O O Si Si O O O O O O Si O O O O O O O Si O O Si O Si Si O O Si O O O O O O Hf O Hf O O O Hf O O O O O O O Hf O O Hf O O O Hf O Hf Hf Hf Hf O Hf O Hf Hf O Hf O O O O O Hf O O Hf Hf O O Hf Hf O O O O O O O O O Hf Hf O O O Hf O Hf Hf O O Gd Gd Mg Gd O O Gd Mg O Gd O O O Gd O O O", "tags": "0101000011100001110111100100111111100110000111000101011000111001111011102221111221112111112212221111212212212112212121122121211112111222112111121111111111111111111", "positions_angstrom": [[4.026, 0.804, 6.021], [6.974, 2.18, 14.414], [7.85, 9.579, 5.175], [6.471, 7.399, 9.917], [6.425, 9.243, 5.933], [7.815, 1.216, 8.389], [9.622, 6.257, 5.85], [5.628, 2.714, 8.668], [5.753, 3.064, 17.033], [2.797, 2.227, 10.802], [9.315, 4.653, 11.731], [0.784, 2.546, 5.33], [5.471, 4.987, 5.381], [0.204, 5.222, 5.15], [9.85, 6.064, 7.469], [4.169, 7.344, 8.542], [7.026, 2.215, 9.381], [2.1, 9.32, 8.604], [6.724, 6.075, 7.442], [5.654, 6.564, 8.767], [10.505, 4.455, 9.651], [3.408, 3.463, 9.932], [9.276, 3.642, 10.487], [9.876, 7.841, 5.503], [8.093, 5.905, 5.341], [5.036, 5.776, 14.568], [2.8, 4.302, 5.269], [1.184, 4.244, 7.343], [6.816, 7.748, 11.455], [3.836, 1.225, 11.437], [1.564, 6.499, 8.839], [1.929, 1.431, 9.644], [2.626, 4.887, 14.208], [4.602, 3.929, 8.971], [5.362, 5.195, 9.586], [3.598, 0.368, 7.554], [8.024, 10.09, 8.298], [2.613, 7.833, 9.06], [1.283, 6.378, 15.914], [4.524, 2.376, 5.865], [1.084, 0.961, 5.633], [5.212, 10.276, 5.549], [9.383, 9.387, 5.745], [1.263, 4.967, 15.153], [9.685, 2.162, 10.851], [1.054, 9.761, 12.269], [1.238, 4.073, 5.731], [2.177, 0.593, 8.343], [4.113, 4.438, 7.522], [3.576, 8.687, 12.961], [6.049, 7.687, 5.534], [6.948, 2.948, 15.905], [2.629, 0.649, 5.152], [8.27, 9.635, 9.815], [7.728, 10.397, 11.15], [6.734, 9.429, 7.535], [9.28, 9.691, 7.35], [1.032, 0.646, 7.221], [7.881, 3.575, 9.644], [1.752, 2.82, 11.902], [2.635, 8.077, 10.669], [10.432, 10.447, 5.052], [4.257, 4.004, 5.964], [5.664, 2.637, 13.585], [8.298, 7.456, 11.966], [2.17, 8.613, 12.115], [1.449, 7.26, 12.822], [0.467, 5.274, 8.363], [6.377, 6.659, 14.184], [8.845, 10.364, 12.293], [6.499, 9.379, 11.672], [6.55, 6.152, 5.848], [5.37, 9.868, 22.942], [7.836, 8.449, 21.599], [2.821, 9.992, 23.055], [0.108, 4.856, 14.01], [7.654, 5.76, 14.528], [0.078, 1.429, 21.088], [2.293, 2.943, 17.678], [10.344, 10.02, 23.098], [9.672, 1.445, 22.745], [1.245, 3.045, 19.336], [0.023, 8.182, 21.013], [5.399, 9.556, 16.98], [9.439, 4.783, 22.612], [3.36, 5.569, 11.794], [8.434, 2.707, 13.944], [8.27, 6.411, 19.569], [3.896, 0.651, 14.72], [0.102, 4.793, 21.032], [2.932, 6.649, 22.983], [7.86, 4.597, 21.428], [4.621, 1.318, 19.21], [0.436, 3.108, 22.892], [8.305, 6.475, 23.073], [6.592, 10.053, 21.372], [9.109, 2.826, 18.916], [8.701, 0.477, 16.959], [5.27, 5.131, 20.897], [3.613, 6.587, 13.291], [5.4, 1.393, 21.136], [1.782, 6.986, 17.744], [4.075, 8.332, 22.493], [1.765, 3.104, 21.366], [7.357, 9.641, 16.172], [2.588, 8.358, 21.079], [1.477, 10.055, 21.449], [2.745, 4.995, 17.754], [4.127, 1.145, 22.746], [10.108, 1.037, 19.11], [1.136, 10.264, 19.555], [9.497, 8.124, 22.65], [0.245, 6.535, 22.954], [3.228, 1.009, 17.786], [2.666, 4.897, 21.138], [0.605, 1.384, 17.351], [5.653, 1.836, 23.754], [4.706, 8.343, 18.78], [8.856, 10.032, 19.599], [8.523, 3.055, 23.454], [6.801, 6.424, 21.555], [9.508, 4.789, 19.221], [7.911, 0.965, 22.024], [3.894, 3.172, 19.226], [4.195, 5.032, 22.647], [10.575, 10.17, 16.121], [5.621, 6.753, 18.288], [5.856, 7.004, 12.615], [6.524, 7.98, 15.078], [3.351, 3.109, 22.816], [9.153, 9.075, 15.101], [3.142, 8.467, 17.498], [6.026, 1.816, 18.014], [5.424, 6.861, 22.929], [2.605, 1.24, 21.224], [1.559, 6.559, 21.384], [4.366, 5.178, 18.996], [5.563, 10.06, 19.581], [5.883, 4.388, 23.434], [1.121, 3.654, 16.113], [3.507, 10.158, 16.303], [0.458, 6.384, 19.145], [9.402, 8.207, 19.055], [6.712, 2.902, 22.514], [0.236, 8.51, 17.624], [5.347, 8.062, 20.848], [4.98, 0.324, 12.988], [9.432, 2.658, 16.347], [8.75, 4.574, 13.523], [0.057, 1.323, 12.673], [10.448, 1.168, 14.82], [7.978, 8.253, 17.561], [7.382, 6.182, 17.002], [4.325, 3.786, 14.516], [6.864, 0.558, 14.615], [1.207, 4.989, 11.966], [1.793, 9.537, 15.514], [6.006, 4.45, 17.818], [3.274, 6.847, 19.341], [9.79, 8.432, 13.157], [9.161, 4.921, 17.264], [4.28, 3.115, 16.351], [6.913, 1.281, 10.772]]}, "run_times": ["melt and quench of 2 cells with the learned potential PET-MAD, 64 runs (163 atoms): 2,871 to 4,697 s each on 4 vCPUs (AMD EPYC).", "r²SCAN relaxation in VASP, 126 runs (163 atoms): 988 to 4,144 s each on 16 vCPUs (AMD EPYC, Intel Xeon).", "HSE06 single point in VASP, 4 runs (163 atoms): 1,244 to 1,640 s each on 16 vCPUs (AMD EPYC, Intel Xeon)."]}